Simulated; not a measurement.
{"formula": "NaMgZn2F8", "space_group": "C2/m", "property": "band gap", "method": {"name": "HSE06, without phonons or spin–orbit coupling", "program": "dft", "known_error": "In our tests HSE06 and r²SCAN disagreed on which magnets are half-metals, as on Co₂MnSi and Co₂FeSi, and we have no test of one spin's gap against measurement."}, "notes": ["HSE06 exaggerates a metal's splitting of the spins, and can make a half-metal of one that really has no such gap, or no moments.", "The calculation keeps the crystal's symmetry, so it could miss a gap that needs orbitals or charges to order, or atoms to pair.", "The remaining notes are on the crystal's structure and ground state.", "Without a U, r²SCAN can turn an insulating oxide or halide with moments into a metal.", "r²SCAN can give a metal moments that are too large, or that the real one lacks, and can choose the wrong order."], "caution": "The crystal's structure or ground state is in some doubt; see the notes after the results.", "structure": {"cell": {"a": 6.812, "b": 6.485, "c": 6.365, "beta": 93.04}, "sites": [["Na", "2a", 0, 0, 0], ["Mg", "2c", 0, 0, 0.5], ["Zn", "4i", 0.4957, 0, 0.7484], ["F", "4i", 0.3013, 0, 0.5086], ["F", "4i", 0.3203, 0, 0.0093], ["F", "8j", 0.0025, 0.2068, 0.7261]], "relaxed_in": "r²SCAN", "starting_structure": "a calculated one from the Alexandria database"}, "values": {"band_gap_eV": 0.0, "gap_of_one_spin_eV": 8.29, "sizes_of_the_largest_moments_within_atomic_spheres_μB": {"Zn": 0.15}}, "ground_state": {"method": "r²SCAN", "program": "dft", "energy_above_hull_meV_per_atom": 34, "band_gap_eV": 0.0, "magnetic_order": "ferromagnetic", "kind_of_order_is_decided_in_this_method": false}, "notes_on_the_results": {"notes": ["It is a half-metal in HSE06: the majority spin has a gap of 8.29 eV, with the Fermi level about 1.1 eV above the gap's lower edge.", "In r²SCAN it is a half-metal too.", "The remaining notes are on the crystal's structure and ground state.", "The magnetic order is undecided, since the lowest states are too close to rank with confidence.", "The ground state's Fermi level lies about 0.2 eV below a gap of about 6.0 eV, with 1 hole between them for every 12 atoms."]}, "run_times": {"this_property": ["HSE06 single point with band energies (12 atoms, 108 k-points, bands at 10 k-points, spin-polarised): 70 s on 16 vCPUs (Intel Xeon)."]}}